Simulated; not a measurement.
{"formula": "KDy(SO4)2·H2O", "space_group": "P2_1/c", "property": "refractive index and optical absorption", "method": {"name": "r²SCAN by independent particles, moved to HSE06's gap, without excitons, local fields, phonons or spin–orbit coupling", "program": "our DFT code", "known_error": "We have no test with 4f electrons held in the core, and in our tests on 54 other crystals with direct gaps over 1.2 eV, it missed the refractive index measured below the gap by 3% on average."}, "notes": ["The 4f electrons of Dy are held in the core, so every transition from or to them is missing, and the real crystal can absorb light below these onsets.", "The onsets share the error of HSE06's gap. In our tests on 19 crystals other than halides to which it gave over 6 eV, HSE06 missed the measured gap, mostly an edge of absorption, by 0.65 eV on average, and was usually too narrow.", "The remaining notes are on the crystal's structure and ground state.", "Dy is calculated as trivalent, with its 4f electrons held in the core, so their moment and levels are left out. Its PAW file is pslibrary's, regenerated with an added f projector that was set by agreement with VASP.", "The gap in r²SCAN is usually too narrow, but the 4f levels that are left out, above all Pr's and Tb's, can really lie inside a wide gap, and make the real one narrower still."], "caution": "The crystal's structure or ground state is in some doubt; see the notes after the results.", "values": {"refractive_index_at_long_wavelengths": 1.6, "electronic_permittivity": 2.55, "refractive_index_at_589_nm": 1.61, "refractive_index_at_589_nm_by_polarisation": {"along b": 1.6, "at 41° from a": 1.61, "at 11° from c": 1.62}, "birefringence_at_long_wavelengths": 0.021, "birefringence_at_589_nm": 0.022, "abbe_number": 78, "onset_of_direct_absorption_at_1_per_μm_eV": 7.82, "onset_above_band_gap_eV": 0.21, "onset_of_direct_absorption_at_10_per_μm_eV": 8.6, "direct_absorption_at_589_nm_per_μm": 0, "efficiency_of_an_ideal_solar_cell_0.5_μm_thick_by_direct_absorption_percent": 0.0}, "measured": ["Measured: refractive index 1.6 (single crystal, at 488 nm, greatest principal value, 298 K).", "Measured: refractive index 1.579 (single crystal, at 488 nm, middle principal value, 298 K).", "Measured: refractive index 1.594 (single crystal, at 591 nm, greatest principal value, 298 K).", "Measured: refractive index 1.552 (single crystal, at 591 nm, least principal value, 298 K).", "Measured: refractive index 1.575 (single crystal, at 591 nm, middle principal value, 298 K)."], "structure": {"cell": {"a": 10.093, "b": 8.211, "c": 10.28, "beta": 119.11}, "sites": [["K", "4e", 0.2073, 0.1669, 0.1848], ["Dy", "4e", 0.2543, 0.6413, 0.0403], ["H", "4e", 0.4397, 0.5563, 0.6394], ["H", "4e", 0.3207, 0.5165, 0.4785], ["S", "4e", 0.0529, 0.6347, 0.183], ["S", "4e", 0.4932, 0.2064, 0.5958], ["O", "4e", 0.0619, 0.7594, 0.0821], ["O", "4e", 0.0841, 0.7083, 0.3255], ["O", "4e", 0.1014, 0.0641, 0.3854], ["O", "4e", 0.166, 0.5091, 0.2017], ["O", "4e", 0.3358, 0.5809, 0.564], ["O", "4e", 0.3769, 0.6182, 0.902], ["O", "4e", 0.4002, 0.0918, 0.6291], ["O", "4e", 0.4022, 0.2109, 0.9544], ["O", "4e", 0.445, 0.6738, 0.2801]], "relaxed_in": "r²SCAN", "starting_structure": "a calculated one from the Materials Project"}, "ground_state": {"method": "r²SCAN", "program": "our DFT code", "energy_above_hull_meV_per_atom": 0, "magnetic_order_without_4f_moments": "none"}, "notes_on_the_results": {"notes": ["Every transition is moved up by 1.15 eV, which makes the least direct gap 7.62 eV, as in HSE06. That is also its band gap.", "The transition across r²SCAN's least direct gap, at Γ, is weak: its Kane energy 2|p|²/m is 0.02 eV, as a mean over polarisations. The first transition at that point whose mean Kane energy is 1 eV or more lies 1.28 eV higher.", "Some polarisation reaches 1 per μm at 7.81 eV, and at 7.99 eV all of them do, a spread of 0.18 eV. The first polarisation lies at 56° from c and the last at 21° from a, 84° apart.", "Up to 15 eV, the mean ε₂, smoothed by 0.1 eV, has a peak of 3.6 at 11.6 eV.", "The remaining notes are on the crystal's structure and ground state.", "The crystal's relaxation moved far from the starting structure.", "Learned potentials relaxed some other structures of this formula and put them higher, and DFT didn't calculate them, so one may still be lower."]}, "run_times": {"this_property": ["Our DFT code, HSE06 single point with band energies (60 atoms, 8 k-points, bands at 4 k-points): 5.3 min on 32 vCPUs (AMD EPYC).", "Our DFT code, r²SCAN single point with independent-particle optics (60 atoms, 30 k-points, 372 bands, k·p interpolation between the k-points): 87 s on 16 vCPUs (AMD EPYC).", "Our DFT code, r²SCAN single point with independent-particle optics (60 atoms, 30 k-points, 1 k-point for the optics, 136 empty bands): 43 s on 16 vCPUs (AMD EPYC).", "Together these used 3.4 vCPU-hours."]}}